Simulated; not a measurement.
{"formula": "SrCa3Sn2", "space_group": "Pmc2_1", "property": "surface energy and band edges", "of": {"face": "(0 1 1)", "terminations": ["CaSn, with Sr at 0.33 Å beneath it as cut", "SrSn, with Ca at 0.28 Å beneath it as cut"]}, "method": {"name": "r²SCAN on a slab, with HSE06 for the band edges that are marked so", "program": "dft", "known_error": "In our tests on ten faces, ionisation energies were on average 0.4 eV off in HSE06 and 0.8 in r²SCAN, and up to 1.1 and 1.7 too low (MgO), and seven faces' affinities 0.3 and 0.4 eV off on average, and up to 0.9 and 1.2; the surface energy is untested."}, "notes": ["The slab's two sides differ, so its energy and stress are their means, and any pair of numbers is in the order of the terminations.", "The slab is bare and stoichiometric. A learned potential (PET-OMat) chose its cut and starting positions, from which r²SCAN relaxed it, with its middle held. A reconstruction may have been missed.", "The values leave out spin–orbit coupling."], "structure": {"cell": {"a": 5.112, "b": 9.569, "c": 8.234}, "sites": [["Sr", "2a", 0, 0.0662, 0], ["Ca", "2a", 0, 0.3252, 0.3697], ["Ca", "2b", 0.5, 0.1828, 0.6722], ["Ca", "2b", 0.5, 0.4293, 0.0441], ["Sn", "2a", 0, 0.3606, 0.7614], ["Sn", "2b", 0.5, 0.144, 0.2793]], "relaxed_in": "r²SCAN", "starting_structure": "a calculated one from the Alexandria database", "slab": {"atoms": 36, "thickness_A": 18.7, "surface_cell": {"a": 5.11, "b": 12.62, "gamma": 90.0}}}, "values": {"mean_surface_energy_J_per_m2": 0.73, "ionisation_energy_eV": [3.2, 3.12], "electron_affinity_eV": [2.69, 2.61], "ionisation_energy_hse06_eV": [3.24, 3.17], "electron_affinity_hse06_eV": [2.66, 2.58], "mean_tensile_surface_stress_averaged_over_directions_N_per_m": -0.1, "outer_atoms_move_out_from_slab_middle_A": [{"Sn": -0.17, "Ca": -0.03}, {"Sr": 0.19, "Sn": -0.2}]}, "ground_state": {"method": "r²SCAN", "program": "dft", "energy_above_hull_meV_per_atom": 6, "magnetic_order": "none"}, "notes_on_the_results": {"notes": ["The cut breaks 7.7 Ca–Sn (3.14 to 3.52 Å) and 4.6 Sr–Sn (3.43 to 3.52 Å) bonds per nm², besides 4.6 Ca–Ca (3.84 to 3.86 Å), 4.6 Sr–Ca (3.88 to 3.93 Å) and 1.5 Sr–Sr (4.31 Å) contacts, for the two new faces together.", "Another cut of this face gives 0.8 J/m², as the mean of its two sides.", "The remaining notes are on the crystal's structure and ground state.", "At its size, the gap in r²SCAN is typically 20 to 40% too narrow, by our tests, and can be under half the real one."]}, "run_times": {"this_property": ["The learned potential PET-OMat, first guess at the structure, which DFT may not use (12 atoms): 12 s on 4 vCPUs (Intel Xeon).", "The learned potential PET-OMat, screening and relaxations of candidate slabs, 3 runs (at most 128 atoms): from 35 s (1 face) to 3.9 min (13 faces) on 16 vCPUs (Intel Xeon), summing to 5.7 min.", "r²SCAN relaxation in a fixed cell, 11 runs (cell with vacuum): from 40 s (24 atoms, 15 k-points, 5 steps) to 1.8 min (36 atoms, 24 k-points, 4 steps) on 16 vCPUs (Intel Xeon), summing to 12 min.", "r²SCAN single point, 20 runs: from 19 s (24 atoms, 45 k-points) to 6.3 min (72 atoms, 36 k-points, cell with vacuum) on 16 vCPUs (Intel Xeon), summing to 30 min.", "r²SCAN single point, 8 runs: from 36 s (12 atoms, 90 k-points) to 79 s (24 atoms, 8 k-points, cell with vacuum) on 4 vCPUs (Intel Xeon), summing to 7.4 min.", "r²SCAN single point with band energies, 5 runs (36 atoms, cell with vacuum): from 95 s (18 k-points, bands at 18 k-points) to 2.2 min (55 k-points, bands at 18 k-points) on 16 vCPUs (Intel Xeon), summing to 9.2 min.", "r²SCAN single point with band energies (12 atoms, 54 k-points, bands at 1 k-point): 26 s on 4 vCPUs (Intel Xeon).", "HSE06 single point with band energies (12 atoms, 54 k-points, bands at 3 k-points): 35 s on 32 vCPUs (Intel Xeon).", "HSE06 single point, 5 runs (24 atoms, 8 k-points, cell with vacuum): 1.7 to 4.2 min each on 16 vCPUs (Intel Xeon), summing to 14 min.", "Together these used 20 vCPU-hours.", "These runs were for 6 cuts of its faces together."]}}